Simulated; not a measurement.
{"material": "amorphous Al₀.₉P₀.₁O₁.₆ on GaN", "family": "amorphous insulators on GaN and silicon carbide", "design": {"channel": "GaN", "host": "Al", "guest": "P", "share": 0.1, "nitrogen": 0}, "what": "one periodic stack of amorphous Al₀.₉P₀.₁O₁.₆ and GaN(0001), with two interfaces", "formula": "Al45Ga120H18N120O89P5", "method": "Quenched from the melt with the learned potential PET-MAD, and partly relaxed in r²SCAN with the channel's inner planes held. The barriers use this stack's line-up, HSE06 edges for the channel, and dielectric-dependent PBE0 edges for the vibrating glass. The channel is two mirrored halves, whose backs are capped with hydrogen and face each other across a gap.", "check_against_measurements": {"summary": "Barriers for holes were compared with 18 photoemission values from three groups, mostly of simple oxides on GaN. A change of insulator within one group's values was 0.63 eV off, against 1.03 eV for predicting no change, but among the metal oxides alone it was hardly better than predicting no change. Barriers for electrons failed the same check (1.6 eV off, no better than no change), and oxynitrides, the interface's own dipole and the other properties are unchecked.", "properties": {"barrier for holes": {"bar": "missed, with an error in a change of 0.63 eV, where 0.5 was allowed and predicting no change gives 1.03", "least_change_taken_as_resolved": "0.65 eV"}}, "failed": {"barrier for electrons": "an error in a change of 1.63 eV, against a bar of 0.50 and 1.60 for predicting no change"}}, "known_limit": "Against 12 measured cases on GaN and SiC, ten of this method's conduction edges were within about 0.8 eV, as often high as low. MgO's was about 3 eV too low, and that of an oxide of Al and Ti 1.5 eV too high. So a change in the barrier for electrons between insulators was no better than predicting none.", "caveats": ["By our own rule, a cell is partly crystallised if its cations' strongest Bragg peak is over half a perfect crystal's. Glassy ones have 0.15 to 0.4 of it, and some lie between.", "The hybrid's gaps of these glasses can miss those of real films by about 2 eV either way. Silica's is 9.9 eV against a measured 8.9 (Afanas'ev and Stesmans, 2000), and MgO's barriers on GaN are 2.3 eV for holes and 0.1 for electrons, against a measured 1.2 and 2.8 (Supardan and colleagues, 2019)."], "against_photoemission": "This very pair wasn't compared. In the check's Al₂O₃ on GaN, the insulator's conduction edge over the channel's valence edge is 0.13 eV above the median of 3 series of measurements (whose values span 0.8 eV), and the barrier for holes is within 0.1 eV of the median of 2 series of measurements (whose values span 0.8 eV). This design may miss by another amount.", "quench_ps": 13.8, "partly_crystallised": false, "strongest_bragg_peak_of_the_cations": 0.228, "barriers_ev": {"electrons": 2.507, "holes": 1.921}, "r2scan_gap_at_one_k_point_ev": 1.861, "largest_force_left_ev_angstrom": 0.064, "structure_from_learned_potential": {"lattice_angstrom": [[9.567, 5.524, 0.0], [-9.567, 5.524, 0.0], [0.0, 0.0, 46.915]], "sites_fractional": [["Ga", 0.0029, 0.4996, 0.6001], ["Ga", 0.1712, 0.8316, 0.5979], ["Ga", 0.0085, 0.9986, 0.5996], ["Ga", 0.1728, 0.3336, 0.5998], ["Ga", 0.3345, 0.6672, 0.5975], ["Ga", 0.3363, 0.1656, 0.5966], ["Ga", 0.5026, 0.5035, 0.5948], ["Ga", 0.6743, 0.8428, 0.5999], ["Ga", 0.5043, 0.0069, 0.5991], ["Ga", 0.6694, 0.338, 0.5958], ["Ga", 0.8378, 0.6694, 0.5961], ["Ga", 0.8357, 0.1691, 0.5969], ["N", 0.1692, 0.6658, 0.5839], ["N", 0.3339, 0.998, 0.5839], ["N", 0.1692, 0.1676, 0.5849], ["N", 0.3339, 0.5006, 0.584], ["N", 0.5041, 0.8368, 0.5862], ["N", 0.5003, 0.335, 0.5827], ["N", 0.6719, 0.6747, 0.5844], ["N", 0.8423, 0.0028, 0.5851], ["N", 0.6711, 0.1717, 0.5833], ["N", 0.8383, 0.5025, 0.5841], ["N", 0.0048, 0.8328, 0.5839], ["N", 0.0064, 0.334, 0.5856], ["Ga", 0.1665, 0.6664, 0.5428], ["Ga", 0.3333, 0.9992, 0.5427], ["Ga", 0.1665, 0.1669, 0.5431], ["Ga", 0.3323, 0.4996, 0.5425], ["Ga", 0.5008, 0.834, 0.5436], ["Ga", 0.4997, 0.333, 0.5418], ["Ga", 0.6678, 0.6688, 0.5425], ["Ga", 0.8349, 0.0001, 0.5432], ["Ga", 0.6669, 0.167, 0.5423], ["Ga", 0.8347, 0.5003, 0.5426], ["Ga", 0.0012, 0.8338, 0.5426], ["Ga", 0.0014, 0.3339, 0.5435], ["N", 0.0, 0.5, 0.5291], ["N", 0.1667, 0.8333, 0.5291], ["N", 0.0, 0.0, 0.5291], ["N", 0.1667, 0.3333, 0.5291], ["N", 0.3333, 0.6667, 0.5291], ["N", 0.3333, 0.1667, 0.5291], ["N", 0.5, 0.5, 0.5291], ["N", 0.6667, 0.8333, 0.5291], ["N", 0.5, 0.0, 0.5291], ["N", 0.6667, 0.3333, 0.5291], ["N", 0.8333, 0.6667, 0.5291], ["N", 0.8333, 0.1667, 0.5291], ["Ga", 0.0, 0.5, 0.4873], ["Ga", 0.1667, 0.8333, 0.4873], ["Ga", 0.0, 0.0, 0.4873], ["Ga", 0.1667, 0.3333, 0.4873], ["Ga", 0.3333, 0.6667, 0.4873], ["Ga", 0.3333, 0.1667, 0.4873], ["Ga", 0.5, 0.5, 0.4873], ["Ga", 0.6667, 0.8333, 0.4873], ["Ga", 0.5, 0.0, 0.4873], ["Ga", 0.6667, 0.3333, 0.4873], ["Ga", 0.8333, 0.6667, 0.4873], ["Ga", 0.8333, 0.1667, 0.4873], ["N", 0.1667, 0.6667, 0.4737], ["N", 0.3333, 1.0, 0.4737], ["N", 0.1667, 0.1667, 0.4737], ["N", 0.3333, 0.5, 0.4737], ["N", 0.5, 0.8333, 0.4737], ["N", 0.5, 0.3333, 0.4737], ["N", 0.6667, 0.6667, 0.4737], ["N", 0.8333, 1.0, 0.4737], ["N", 0.6667, 0.1667, 0.4737], ["N", 0.8333, 0.5, 0.4737], ["N", 0.0, 0.8333, 0.4737], ["N", 1.0, 0.3333, 0.4737], ["Ga", 0.1667, 0.6667, 0.432], ["Ga", 0.3333, 1.0, 0.432], ["Ga", 0.1667, 0.1667, 0.432], ["Ga", 0.3333, 0.5, 0.432], ["Ga", 0.5, 0.8333, 0.432], ["Ga", 0.5, 0.3333, 0.432], ["Ga", 0.6667, 0.6667, 0.432], ["Ga", 0.8333, 1.0, 0.432], ["Ga", 0.6667, 0.1667, 0.432], ["Ga", 0.8333, 0.5, 0.432], ["Ga", 0.0, 0.8333, 0.432], ["Ga", 1.0, 0.3333, 0.432], ["N", 0.0, 0.5, 0.4183], ["N", 0.1667, 0.8333, 0.4183], ["N", 0.0, 0.0, 0.4183], ["N", 0.1667, 0.3333, 0.4183], ["N", 0.3333, 0.6667, 0.4183], ["N", 0.3333, 0.1667, 0.4183], ["N", 0.5, 0.5, 0.4183], ["N", 0.6667, 0.8333, 0.4183], ["N", 0.5, 0.0, 0.4183], ["N", 0.6667, 0.3333, 0.4183], ["N", 0.8333, 0.6667, 0.4183], ["N", 0.8333, 0.1667, 0.4183], ["Ga", 0.0, 0.5, 0.3766], ["Ga", 0.1667, 0.8333, 0.3766], ["Ga", 0.0, 0.0, 0.3766], ["Ga", 0.1667, 0.3333, 0.3766], ["Ga", 0.3333, 0.6667, 0.3766], ["Ga", 0.3333, 0.1667, 0.3766], ["Ga", 0.5, 0.5, 0.3766], ["Ga", 0.6667, 0.8333, 0.3766], ["Ga", 0.5, 0.0, 0.3766], ["Ga", 0.6667, 0.3333, 0.3766], ["Ga", 0.8333, 0.6667, 0.3766], ["Ga", 0.8333, 0.1667, 0.3766], ["N", 0.1667, 0.6667, 0.363], ["N", 0.3333, 1.0, 0.363], ["N", 0.1667, 0.1667, 0.363], ["N", 0.3333, 0.5, 0.363], ["N", 0.5, 0.8333, 0.363], ["N", 0.5, 0.3333, 0.363], ["N", 0.6667, 0.6667, 0.363], ["N", 0.8333, 1.0, 0.363], ["N", 0.6667, 0.1667, 0.363], ["N", 0.8333, 0.5, 0.363], ["N", 0.0, 0.8333, 0.363], ["N", 1.0, 0.3333, 0.363], ["H", 0.3333, 1.0, 0.3412], ["H", 0.1667, 0.1667, 0.3412], ["H", 0.3333, 0.5, 0.3412], ["H", 0.5, 0.8333, 0.3412], ["H", 0.6667, 0.6667, 0.3412], ["H", 0.6667, 0.1667, 0.3412], ["H", 0.8333, 0.5, 0.3412], ["H", 0.0, 0.8333, 0.3412], ["H", 1.0, 0.3333, 0.3412], ["Ga", 0.9962, 0.5014, 0.9989], ["Ga", 0.1708, 0.8316, 0.9984], ["Ga", 0.0027, 0.9976, 0.0033], ["Ga", 0.172, 0.3486, 0.9974], ["Ga", 0.3279, 0.6483, 0.998], ["Ga", 0.3319, 0.1673, 0.0024], ["Ga", 0.5163, 0.4959, 0.0012], ["Ga", 0.6669, 0.8314, 0.0052], ["Ga", 0.497, 0.9955, 0.0001], ["Ga", 0.6655, 0.3332, 0.9973], ["Ga", 0.8355, 0.6669, 0.0016], ["Ga", 0.8347, 0.1627, 0.0001], ["N", 0.1683, 0.6654, 0.0125], ["N", 0.3317, 0.9979, 0.013], ["N", 0.1653, 0.1735, 0.0133], ["N", 0.3473, 0.4962, 0.0136], ["N", 0.492, 0.825, 0.0129], ["N", 0.5007, 0.3229, 0.015], ["N", 0.6721, 0.668, 0.0161], ["N", 0.8377, 0.0001, 0.015], ["N", 0.6658, 0.1602, 0.0132], ["N", 0.8301, 0.4968, 0.0136], ["N", 0.0069, 0.8324, 0.0143], ["N", 0.9996, 0.334, 0.012], ["Ga", 0.167, 0.6667, 0.0546], ["Ga", 0.3329, 0.9992, 0.0552], ["Ga", 0.167, 0.169, 0.0553], ["Ga", 0.3353, 0.4995, 0.0551], ["Ga", 0.4974, 0.8319, 0.0552], ["Ga", 0.501, 0.3321, 0.0559], ["Ga", 0.6672, 0.6659, 0.0567], ["Ga", 0.8345, 0.0011, 0.0564], ["Ga", 0.6664, 0.1663, 0.0547], ["Ga", 0.8324, 0.4985, 0.055], ["Ga", 0.0013, 0.8326, 0.0558], ["Ga", 0.0003, 0.3336, 0.0546], ["N", 0.0, 0.5, 0.069], ["N", 0.1667, 0.8333, 0.069], ["N", 0.0, 0.0, 0.069], ["N", 0.1667, 0.3333, 0.069], ["N", 0.3333, 0.6667, 0.069], ["N", 0.3333, 0.1667, 0.069], ["N", 0.5, 0.5, 0.069], ["N", 0.6667, 0.8333, 0.069], ["N", 0.5, 0.0, 0.069], ["N", 0.6667, 0.3333, 0.069], ["N", 0.8333, 0.6667, 0.069], ["N", 0.8333, 0.1667, 0.069], ["Ga", 0.0, 0.5, 0.1107], ["Ga", 0.1667, 0.8333, 0.1107], ["Ga", 0.0, 0.0, 0.1107], ["Ga", 0.1667, 0.3333, 0.1107], ["Ga", 0.3333, 0.6667, 0.1107], ["Ga", 0.3333, 0.1667, 0.1107], ["Ga", 0.5, 0.5, 0.1107], ["Ga", 0.6667, 0.8333, 0.1107], ["Ga", 0.5, 0.0, 0.1107], ["Ga", 0.6667, 0.3333, 0.1107], ["Ga", 0.8333, 0.6667, 0.1107], ["Ga", 0.8333, 0.1667, 0.1107], ["N", 0.1667, 0.6667, 0.1244], ["N", 0.3333, 1.0, 0.1244], ["N", 0.1667, 0.1667, 0.1244], ["N", 0.3333, 0.5, 0.1244], ["N", 0.5, 0.8333, 0.1244], ["N", 0.5, 0.3333, 0.1244], ["N", 0.6667, 0.6667, 0.1244], ["N", 0.8333, 1.0, 0.1244], ["N", 0.6667, 0.1667, 0.1244], ["N", 0.8333, 0.5, 0.1244], ["N", 0.0, 0.8333, 0.1244], ["N", 1.0, 0.3333, 0.1244], ["Ga", 0.1667, 0.6667, 0.1661], ["Ga", 0.3333, 1.0, 0.1661], ["Ga", 0.1667, 0.1667, 0.1661], ["Ga", 0.3333, 0.5, 0.1661], ["Ga", 0.5, 0.8333, 0.1661], ["Ga", 0.5, 0.3333, 0.1661], ["Ga", 0.6667, 0.6667, 0.1661], ["Ga", 0.8333, 1.0, 0.1661], ["Ga", 0.6667, 0.1667, 0.1661], ["Ga", 0.8333, 0.5, 0.1661], ["Ga", 0.0, 0.8333, 0.1661], ["Ga", 1.0, 0.3333, 0.1661], ["N", 0.0, 0.5, 0.1797], ["N", 0.1667, 0.8333, 0.1797], ["N", 0.0, 0.0, 0.1797], ["N", 0.1667, 0.3333, 0.1797], ["N", 0.3333, 0.6667, 0.1797], ["N", 0.3333, 0.1667, 0.1797], ["N", 0.5, 0.5, 0.1797], ["N", 0.6667, 0.8333, 0.1797], ["N", 0.5, 0.0, 0.1797], ["N", 0.6667, 0.3333, 0.1797], ["N", 0.8333, 0.6667, 0.1797], ["N", 0.8333, 0.1667, 0.1797], ["Ga", 0.0, 0.5, 0.2214], ["Ga", 0.1667, 0.8333, 0.2214], ["Ga", 0.0, 0.0, 0.2214], ["Ga", 0.1667, 0.3333, 0.2214], ["Ga", 0.3333, 0.6667, 0.2214], ["Ga", 0.3333, 0.1667, 0.2214], ["Ga", 0.5, 0.5, 0.2214], ["Ga", 0.6667, 0.8333, 0.2214], ["Ga", 0.5, 0.0, 0.2214], ["Ga", 0.6667, 0.3333, 0.2214], ["Ga", 0.8333, 0.6667, 0.2214], ["Ga", 0.8333, 0.1667, 0.2214], ["N", 0.1667, 0.6667, 0.2351], ["N", 0.3333, 1.0, 0.2351], ["N", 0.1667, 0.1667, 0.2351], ["N", 0.3333, 0.5, 0.2351], ["N", 0.5, 0.8333, 0.2351], ["N", 0.5, 0.3333, 0.2351], ["N", 0.6667, 0.6667, 0.2351], ["N", 0.8333, 1.0, 0.2351], ["N", 0.6667, 0.1667, 0.2351], ["N", 0.8333, 0.5, 0.2351], ["N", 0.0, 0.8333, 0.2351], ["N", 1.0, 0.3333, 0.2351], ["H", 0.3333, 1.0, 0.2568], ["H", 0.1667, 0.1667, 0.2568], ["H", 0.3333, 0.5, 0.2568], ["H", 0.5, 0.8333, 0.2568], ["H", 0.6667, 0.6667, 0.2568], ["H", 0.6667, 0.1667, 0.2568], ["H", 0.8333, 0.5, 0.2568], ["H", 0.0, 0.8333, 0.2568], ["H", 1.0, 0.3333, 0.2568], ["P", 0.4139, 0.2913, 0.8658], ["Al", 0.5379, 0.3459, 0.7042], ["O", 0.7775, 0.8346, 0.7644], ["P", 0.766, 0.0331, 0.6558], ["O", 0.4213, 0.2881, 0.7877], ["O", 0.0144, 0.5016, 0.6382], ["Al", 0.043, 0.9235, 0.8217], ["Al", 0.9676, 0.9209, 0.7547], ["O", 0.5345, 0.3875, 0.8862], ["O", 0.6052, 0.4821, 0.9695], ["O", 0.6618, 0.903, 0.8195], ["O", 0.9153, 0.0134, 0.7285], ["O", 0.8314, 0.6738, 0.6369], ["P", 0.8615, 0.4087, 0.7353], ["Al", 0.9652, 0.4337, 0.8536], ["O", 0.6118, 0.6679, 0.9281], ["Al", 0.6449, 0.1329, 0.7037], ["Al", 0.1183, 0.5278, 0.941], ["O", 0.8277, 0.1345, 0.96], ["O", 0.4134, 0.8921, 0.9027], ["O", 0.5172, 0.5352, 0.6343], ["Al", 0.3678, 0.8721, 0.7875], ["Al", 0.55, 0.6018, 0.7052], ["O", 0.5317, 0.9979, 0.7273], ["O", 0.1827, 0.8326, 0.9563], ["O", 0.5756, 0.6459, 0.8169], ["O", 0.4546, 0.9737, 0.8185], ["O", 0.4302, 0.3814, 0.8401], ["O", 0.1196, 0.2289, 0.9513], ["O", 0.963, 0.1101, 0.903], ["O", 0.4676, 0.8024, 0.7716], ["O", 0.3106, 0.1745, 0.9625], ["O", 0.8946, 0.0582, 0.6725], ["O", 0.2266, 0.337, 0.6394], ["Al", 0.2819, 0.7335, 0.8811], ["O", 0.4452, 0.7457, 0.8662], ["Al", 0.0067, 0.151, 0.7012], ["O", 0.2823, 0.815, 0.7369], ["O", 0.7019, 0.8181, 0.8734], ["O", 0.2092, 0.5055, 0.9697], ["Al", 0.5696, 0.898, 0.8874], ["O", 0.8066, 0.6338, 0.8632], ["Al", 0.5168, 0.195, 0.6498], ["O", 0.0933, 0.33, 0.7054], ["Al", 0.385, 0.3592, 0.7566], ["O", 0.6449, 0.9142, 0.9219], ["O", 0.9246, 0.5014, 0.8225], ["P", 0.1708, 0.1214, 0.9478], ["Al", 0.6358, 0.0466, 0.8265], ["O", 0.8661, 0.705, 0.9628], ["O", 0.1313, 0.1113, 0.689], ["O", 0.0385, 0.7581, 0.8206], ["O", 0.59, 0.2324, 0.6843], ["O", 0.2159, 0.6693, 0.9181], ["Al", 0.8592, 0.8105, 0.8778], ["O", 0.0001, 0.7928, 0.7379], ["O", 0.2345, 0.1928, 0.7479], ["Al", 0.772, 0.3777, 0.802], ["Al", 0.4312, 0.795, 0.7331], ["Al", 0.8324, 0.389, 0.9354], ["O", 0.2536, 0.8384, 0.8552], ["O", 0.0137, 0.9571, 0.8603], ["Al", 0.1469, 0.6927, 0.8301], ["O", 0.0499, 0.9851, 0.9631], ["O", 0.8145, 0.3888, 0.7663], ["Al", 0.663, 0.1156, 0.9462], ["Al", 0.2743, 0.151, 0.7123], ["O", 0.8107, 0.1583, 0.6358], ["Al", 0.3598, 0.5127, 0.6515], ["Al", 0.6655, 0.5256, 0.648], ["Al", 0.235, 0.1952, 0.6582], ["O", 0.7002, 0.2842, 0.9613], ["O", 0.2553, 0.9819, 0.7086], ["O", 0.6482, 0.0491, 0.8651], ["Al", 0.8703, 0.6752, 0.7127], ["O", 0.6666, 0.0263, 0.6794], ["Al", 0.785, 0.2121, 0.878], ["O", 0.4915, 0.9935, 0.9591], ["Al", 0.5818, 0.7532, 0.8453], ["Al", 0.8512, 0.6349, 0.8255], ["Al", 0.7201, 0.4758, 0.8836], ["Al", 0.3855, 0.0172, 0.7355], ["Al", 0.1503, 0.7955, 0.7115], ["O", 0.1784, 0.654, 0.6906], ["O", 0.3918, 0.5528, 0.6868], ["O", 0.9399, 0.2698, 0.8593], ["O", 0.7662, 0.4977, 0.9203], ["Al", 0.2654, 0.1113, 0.7843], ["O", 0.2653, 0.2387, 0.877], ["O", 0.6428, 0.3642, 0.6343], ["O", 0.7004, 0.8927, 0.6393], ["O", 0.233, 0.0439, 0.8216], ["O", 0.0194, 0.494, 0.7337], ["Al", 0.3466, 0.0097, 0.8413], ["O", 0.0008, 0.75, 0.6858], ["O", 0.3751, 0.2754, 0.6848], ["Al", 0.5076, 0.4568, 0.8075], ["O", 0.5067, 0.4607, 0.7305], ["O", 0.6952, 0.8402, 0.9668], ["Al", 0.3472, 0.8384, 0.9376], ["O", 0.7389, 0.2061, 0.9145], ["O", 0.1319, 0.5839, 0.86], ["O", 0.714, 0.214, 0.8148], ["O", 0.1726, 0.0665, 0.9184], ["O", 0.3071, 0.6319, 0.6371], ["O", 0.3509, 0.1691, 0.636], ["O", 0.0668, 0.9997, 0.785], ["O", 0.9722, 0.5213, 0.9597], ["Al", 0.0948, 0.0976, 0.8858], ["O", 0.1463, 0.7893, 0.6375], ["P", 0.5954, 0.7852, 0.9417], ["Al", 0.1681, 0.5071, 0.713], ["O", 0.3342, 0.0018, 0.7725], ["O", 0.6944, 0.4887, 0.8083], ["Al", 0.1597, 0.643, 0.6526], ["O", 0.4424, 0.7386, 0.9506], ["O", 0.5647, 0.7719, 0.7193], ["O", 0.7474, 0.7259, 0.71], ["O", 0.8013, 0.494, 0.7205], ["O", 0.2503, 0.6912, 0.8005], ["O", 0.9924, 0.3729, 0.9242], ["Al", 0.7417, 0.861, 0.7279], ["Al", 0.0042, 0.8113, 0.6507], ["Al", 0.9589, 0.2012, 0.9318], ["O", 0.513, 0.0499, 0.6358], ["O", 0.3007, 0.5936, 0.7395], ["O", 0.8503, 0.7993, 0.8175], ["O", 0.9277, 0.8026, 0.911], ["O", 0.4549, 0.2031, 0.7301], ["O", 0.4372, 0.1659, 0.8607], ["Al", 0.3378, 0.6173, 0.7762], ["O", 0.0512, 0.9798, 0.637], ["O", 0.3859, 0.4888, 0.7821], ["Al", 0.7144, 0.8019, 0.7991], ["Al", 0.7117, 0.5928, 0.9429], ["Al", 0.0158, 0.8234, 0.9426], ["O", 0.7982, 0.2641, 0.7211], ["O", 0.8013, 0.3839, 0.8725], ["O", 0.6276, 0.5077, 0.6836]]}, "structure_after_r2scan": {"lattice_angstrom": [[9.567, 5.524, 0.0], [-9.567, 5.524, 0.0], [0.0, 0.0, 46.915]], "sites_fractional": [["Ga", 0.9995, 0.4979, 0.5989], ["Ga", 0.1656, 0.8291, 0.5986], ["Ga", 0.0032, 0.9945, 0.6], ["Ga", 0.1716, 0.3354, 0.5995], ["Ga", 0.332, 0.6687, 0.5965], ["Ga", 0.3321, 0.1648, 0.5977], ["Ga", 0.5015, 0.5032, 0.595], ["Ga", 0.6707, 0.8421, 0.5999], ["Ga", 0.5008, 0.0062, 0.5994], ["Ga", 0.6668, 0.3366, 0.596], ["Ga", 0.8349, 0.668, 0.5956], ["Ga", 0.8329, 0.1681, 0.5975], ["N", 0.1662, 0.6659, 0.5834], ["N", 0.3296, 0.9973, 0.5846], ["N", 0.1657, 0.1665, 0.5855], ["N", 0.3335, 0.5016, 0.5838], ["N", 0.5024, 0.838, 0.5858], ["N", 0.497, 0.3336, 0.583], ["N", 0.6692, 0.6746, 0.5842], ["N", 0.8387, 0.002, 0.5853], ["N", 0.6684, 0.1706, 0.5835], ["N", 0.8344, 0.5006, 0.5837], ["N", 0.0019, 0.8309, 0.5834], ["N", 0.0035, 0.3317, 0.5853], ["Ga", 0.1661, 0.6669, 0.5426], ["Ga", 0.3325, 0.9991, 0.5431], ["Ga", 0.1661, 0.1666, 0.5435], ["Ga", 0.3324, 0.4997, 0.5424], ["Ga", 0.5009, 0.8346, 0.5435], ["Ga", 0.4992, 0.3327, 0.5421], ["Ga", 0.6675, 0.6689, 0.5426], ["Ga", 0.8346, 0.0001, 0.5435], ["Ga", 0.6667, 0.1669, 0.5425], ["Ga", 0.8341, 0.5, 0.5424], ["Ga", 0.0011, 0.8336, 0.5425], ["Ga", 0.0008, 0.3332, 0.5434], ["N", 0.0, 0.5, 0.5291], ["N", 0.1667, 0.8333, 0.5291], ["N", 0.0, 0.0, 0.5291], ["N", 0.1667, 0.3333, 0.5291], ["N", 0.3333, 0.6667, 0.5291], ["N", 0.3333, 0.1667, 0.5291], ["N", 0.5, 0.5, 0.5291], ["N", 0.6667, 0.8333, 0.5291], ["N", 0.5, 0.0, 0.5291], ["N", 0.6667, 0.3333, 0.5291], ["N", 0.8333, 0.6667, 0.5291], ["N", 0.8333, 0.1667, 0.5291], ["Ga", 0.0, 0.5, 0.4873], ["Ga", 0.1667, 0.8333, 0.4873], ["Ga", 0.0, 0.0, 0.4873], ["Ga", 0.1667, 0.3333, 0.4873], ["Ga", 0.3333, 0.6667, 0.4873], ["Ga", 0.3333, 0.1667, 0.4873], ["Ga", 0.5, 0.5, 0.4873], ["Ga", 0.6667, 0.8333, 0.4873], ["Ga", 0.5, 0.0, 0.4873], ["Ga", 0.6667, 0.3333, 0.4873], ["Ga", 0.8333, 0.6667, 0.4873], ["Ga", 0.8333, 0.1667, 0.4873], ["N", 0.1667, 0.6667, 0.4737], ["N", 0.3333, 1.0, 0.4737], ["N", 0.1667, 0.1667, 0.4737], ["N", 0.3333, 0.5, 0.4737], ["N", 0.5, 0.8333, 0.4737], ["N", 0.5, 0.3333, 0.4737], ["N", 0.6667, 0.6667, 0.4737], ["N", 0.8333, 1.0, 0.4737], ["N", 0.6667, 0.1667, 0.4737], ["N", 0.8333, 0.5, 0.4737], ["N", 0.0, 0.8333, 0.4737], ["N", 1.0, 0.3333, 0.4737], ["Ga", 0.1667, 0.6667, 0.432], ["Ga", 0.3333, 1.0, 0.432], ["Ga", 0.1667, 0.1667, 0.432], ["Ga", 0.3333, 0.5, 0.432], ["Ga", 0.5, 0.8333, 0.432], ["Ga", 0.5, 0.3333, 0.432], ["Ga", 0.6667, 0.6667, 0.432], ["Ga", 0.8333, 1.0, 0.432], ["Ga", 0.6667, 0.1667, 0.432], ["Ga", 0.8333, 0.5, 0.432], ["Ga", 0.0, 0.8333, 0.432], ["Ga", 1.0, 0.3333, 0.432], ["N", 0.0, 0.5, 0.4183], ["N", 0.1667, 0.8333, 0.4183], ["N", 0.0, 0.0, 0.4183], ["N", 0.1667, 0.3333, 0.4183], ["N", 0.3333, 0.6667, 0.4183], ["N", 0.3333, 0.1667, 0.4183], ["N", 0.5, 0.5, 0.4183], ["N", 0.6667, 0.8333, 0.4183], ["N", 0.5, 0.0, 0.4183], ["N", 0.6667, 0.3333, 0.4183], ["N", 0.8333, 0.6667, 0.4183], ["N", 0.8333, 0.1667, 0.4183], ["Ga", 0.0, 0.5, 0.3766], ["Ga", 0.1667, 0.8333, 0.3766], ["Ga", 0.0, 0.0, 0.3766], ["Ga", 0.1667, 0.3333, 0.3766], ["Ga", 0.3333, 0.6667, 0.3766], ["Ga", 0.3333, 0.1667, 0.3766], ["Ga", 0.5, 0.5, 0.3766], ["Ga", 0.6667, 0.8333, 0.3766], ["Ga", 0.5, 0.0, 0.3766], ["Ga", 0.6667, 0.3333, 0.3766], ["Ga", 0.8333, 0.6667, 0.3766], ["Ga", 0.8333, 0.1667, 0.3766], ["N", 0.1667, 0.6667, 0.363], ["N", 0.3333, 1.0, 0.363], ["N", 0.1667, 0.1667, 0.363], ["N", 0.3333, 0.5, 0.363], ["N", 0.5, 0.8333, 0.363], ["N", 0.5, 0.3333, 0.363], ["N", 0.6667, 0.6667, 0.363], ["N", 0.8333, 1.0, 0.363], ["N", 0.6667, 0.1667, 0.363], ["N", 0.8333, 0.5, 0.363], ["N", 0.0, 0.8333, 0.363], ["N", 1.0, 0.3333, 0.363], ["H", 0.3333, 1.0, 0.3412], ["H", 0.1667, 0.1667, 0.3412], ["H", 0.3333, 0.5, 0.3412], ["H", 0.5, 0.8333, 0.3412], ["H", 0.6667, 0.6667, 0.3412], ["H", 0.6667, 0.1667, 0.3412], ["H", 0.8333, 0.5, 0.3412], ["H", 0.0, 0.8333, 0.3412], ["H", 1.0, 0.3333, 0.3412], ["Ga", 0.995, 0.5039, 0.9987], ["Ga", 0.1677, 0.8341, 0.9985], ["Ga", 0.0013, 0.9997, 0.0034], ["Ga", 0.1683, 0.3492, 0.9966], ["Ga", 0.325, 0.65, 0.9977], ["Ga", 0.3306, 0.1699, 0.0021], ["Ga", 0.5115, 0.498, 0.0008], ["Ga", 0.6645, 0.8322, 0.0052], ["Ga", 0.4942, 0.9967, 0.0003], ["Ga", 0.665, 0.3306, 0.9988], ["Ga", 0.8326, 0.6684, 0.0016], ["Ga", 0.8322, 0.1636, 0.0001], ["N", 0.1666, 0.6682, 0.0126], ["N", 0.3296, 0.0003, 0.0131], ["N", 0.1639, 0.1749, 0.0135], ["N", 0.3425, 0.4968, 0.0134], ["N", 0.49, 0.8263, 0.013], ["N", 0.5004, 0.3261, 0.0147], ["N", 0.6696, 0.669, 0.0161], ["N", 0.8358, 0.0013, 0.0149], ["N", 0.664, 0.16, 0.0137], ["N", 0.8284, 0.4988, 0.0138], ["N", 0.0043, 0.834, 0.0144], ["N", 0.997, 0.3352, 0.012], ["Ga", 0.1668, 0.6672, 0.0546], ["Ga", 0.3325, 0.9996, 0.0552], ["Ga", 0.1668, 0.1693, 0.0552], ["Ga", 0.3347, 0.4995, 0.0549], ["Ga", 0.4969, 0.8319, 0.0552], ["Ga", 0.5009, 0.3326, 0.0557], ["Ga", 0.667, 0.666, 0.0566], ["Ga", 0.8343, 0.0013, 0.0563], ["Ga", 0.6662, 0.166, 0.0551], ["Ga", 0.8324, 0.4992, 0.0551], ["Ga", 0.001, 0.8327, 0.0558], ["Ga", 0.0002, 0.3338, 0.0544], ["N", 0.0, 0.5, 0.069], ["N", 0.1667, 0.8333, 0.069], ["N", 0.0, 0.0, 0.069], ["N", 0.1667, 0.3333, 0.069], ["N", 0.3333, 0.6667, 0.069], ["N", 0.3333, 0.1667, 0.069], ["N", 0.5, 0.5, 0.069], ["N", 0.6667, 0.8333, 0.069], ["N", 0.5, 0.0, 0.069], ["N", 0.6667, 0.3333, 0.069], ["N", 0.8333, 0.6667, 0.069], ["N", 0.8333, 0.1667, 0.069], ["Ga", 0.0, 0.5, 0.1107], ["Ga", 0.1667, 0.8333, 0.1107], ["Ga", 0.0, 0.0, 0.1107], ["Ga", 0.1667, 0.3333, 0.1107], ["Ga", 0.3333, 0.6667, 0.1107], ["Ga", 0.3333, 0.1667, 0.1107], ["Ga", 0.5, 0.5, 0.1107], ["Ga", 0.6667, 0.8333, 0.1107], ["Ga", 0.5, 0.0, 0.1107], ["Ga", 0.6667, 0.3333, 0.1107], ["Ga", 0.8333, 0.6667, 0.1107], ["Ga", 0.8333, 0.1667, 0.1107], ["N", 0.1667, 0.6667, 0.1244], ["N", 0.3333, 1.0, 0.1244], ["N", 0.1667, 0.1667, 0.1244], ["N", 0.3333, 0.5, 0.1244], ["N", 0.5, 0.8333, 0.1244], ["N", 0.5, 0.3333, 0.1244], ["N", 0.6667, 0.6667, 0.1244], ["N", 0.8333, 1.0, 0.1244], ["N", 0.6667, 0.1667, 0.1244], ["N", 0.8333, 0.5, 0.1244], ["N", 0.0, 0.8333, 0.1244], ["N", 1.0, 0.3333, 0.1244], ["Ga", 0.1667, 0.6667, 0.1661], ["Ga", 0.3333, 1.0, 0.1661], ["Ga", 0.1667, 0.1667, 0.1661], ["Ga", 0.3333, 0.5, 0.1661], ["Ga", 0.5, 0.8333, 0.1661], ["Ga", 0.5, 0.3333, 0.1661], ["Ga", 0.6667, 0.6667, 0.1661], ["Ga", 0.8333, 1.0, 0.1661], ["Ga", 0.6667, 0.1667, 0.1661], ["Ga", 0.8333, 0.5, 0.1661], ["Ga", 0.0, 0.8333, 0.1661], ["Ga", 1.0, 0.3333, 0.1661], ["N", 0.0, 0.5, 0.1797], ["N", 0.1667, 0.8333, 0.1797], ["N", 0.0, 0.0, 0.1797], ["N", 0.1667, 0.3333, 0.1797], ["N", 0.3333, 0.6667, 0.1797], ["N", 0.3333, 0.1667, 0.1797], ["N", 0.5, 0.5, 0.1797], ["N", 0.6667, 0.8333, 0.1797], ["N", 0.5, 0.0, 0.1797], ["N", 0.6667, 0.3333, 0.1797], ["N", 0.8333, 0.6667, 0.1797], ["N", 0.8333, 0.1667, 0.1797], ["Ga", 0.0, 0.5, 0.2214], ["Ga", 0.1667, 0.8333, 0.2214], ["Ga", 0.0, 0.0, 0.2214], ["Ga", 0.1667, 0.3333, 0.2214], ["Ga", 0.3333, 0.6667, 0.2214], ["Ga", 0.3333, 0.1667, 0.2214], ["Ga", 0.5, 0.5, 0.2214], ["Ga", 0.6667, 0.8333, 0.2214], ["Ga", 0.5, 0.0, 0.2214], ["Ga", 0.6667, 0.3333, 0.2214], ["Ga", 0.8333, 0.6667, 0.2214], ["Ga", 0.8333, 0.1667, 0.2214], ["N", 0.1667, 0.6667, 0.2351], ["N", 0.3333, 1.0, 0.2351], ["N", 0.1667, 0.1667, 0.2351], ["N", 0.3333, 0.5, 0.2351], ["N", 0.5, 0.8333, 0.2351], ["N", 0.5, 0.3333, 0.2351], ["N", 0.6667, 0.6667, 0.2351], ["N", 0.8333, 1.0, 0.2351], ["N", 0.6667, 0.1667, 0.2351], ["N", 0.8333, 0.5, 0.2351], ["N", 0.0, 0.8333, 0.2351], ["N", 1.0, 0.3333, 0.2351], ["H", 0.3333, 1.0, 0.2568], ["H", 0.1667, 0.1667, 0.2568], ["H", 0.3333, 0.5, 0.2568], ["H", 0.5, 0.8333, 0.2568], ["H", 0.6667, 0.6667, 0.2568], ["H", 0.6667, 0.1667, 0.2568], ["H", 0.8333, 0.5, 0.2568], ["H", 0.0, 0.8333, 0.2568], ["H", 1.0, 0.3333, 0.2568], ["P", 0.4014, 0.3052, 0.8673], ["Al", 0.5485, 0.3571, 0.707], ["O", 0.7546, 0.8482, 0.7646], ["P", 0.7579, 0.0297, 0.6562], ["O", 0.412, 0.3063, 0.7885], ["O", 0.0092, 0.4929, 0.6366], ["Al", 0.0294, 0.9386, 0.821], ["Al", 0.9415, 0.9201, 0.7545], ["O", 0.524, 0.3996, 0.8875], ["O", 0.584, 0.4925, 0.9671], ["O", 0.6394, 0.9127, 0.8199], ["O", 0.8986, 0.0135, 0.7272], ["O", 0.8259, 0.6652, 0.6359], ["P", 0.8249, 0.396, 0.7392], ["Al", 0.9588, 0.4442, 0.8561], ["O", 0.6097, 0.6846, 0.9265], ["Al", 0.6238, 0.1242, 0.7045], ["Al", 0.1118, 0.5344, 0.941], ["O", 0.8209, 0.1414, 0.9601], ["O", 0.4042, 0.9022, 0.9034], ["O", 0.5194, 0.5368, 0.6346], ["Al", 0.3478, 0.8828, 0.7901], ["Al", 0.5282, 0.6172, 0.7093], ["O", 0.4919, 0.9885, 0.7246], ["O", 0.1759, 0.8385, 0.9567], ["O", 0.568, 0.6584, 0.8181], ["O", 0.4372, 0.9883, 0.8201], ["O", 0.4197, 0.3954, 0.8415], ["O", 0.1146, 0.2354, 0.9525], ["O", 0.9544, 0.1129, 0.9047], ["O", 0.4329, 0.8103, 0.7708], ["O", 0.3057, 0.1791, 0.9626], ["O", 0.8906, 0.0551, 0.671], ["O", 0.2333, 0.3546, 0.6388], ["Al", 0.2706, 0.7456, 0.8814], ["O", 0.4323, 0.7557, 0.8668], ["Al", 0.9928, 0.1524, 0.7006], ["O", 0.2424, 0.8144, 0.7334], ["O", 0.6902, 0.8354, 0.874], ["O", 0.2023, 0.5102, 0.9696], ["Al", 0.56, 0.9067, 0.8881], ["O", 0.7912, 0.6502, 0.8644], ["Al", 0.5128, 0.1956, 0.6502], ["O", 0.0558, 0.3242, 0.7085], ["Al", 0.3729, 0.3841, 0.7587], ["O", 0.6367, 0.9284, 0.923], ["O", 0.9259, 0.517, 0.8248], ["P", 0.166, 0.1278, 0.948], ["Al", 0.6163, 0.057, 0.8283], ["O", 0.8575, 0.7103, 0.963], ["O", 0.1393, 0.15, 0.6879], ["O", 0.0205, 0.7713, 0.8216], ["O", 0.5814, 0.2309, 0.6849], ["O", 0.2085, 0.6778, 0.9186], ["Al", 0.8486, 0.8282, 0.879], ["O", 0.9482, 0.7754, 0.7389], ["O", 0.2278, 0.2205, 0.7494], ["Al", 0.7655, 0.3918, 0.8062], ["Al", 0.3901, 0.7912, 0.732], ["Al", 0.8231, 0.3971, 0.9357], ["O", 0.2332, 0.8483, 0.8564], ["O", 0.0025, 0.971, 0.8606], ["Al", 0.1188, 0.6941, 0.8314], ["O", 0.0454, 0.9905, 0.963], ["O", 0.8031, 0.3806, 0.7711], ["Al", 0.6555, 0.1217, 0.946], ["Al", 0.2709, 0.1807, 0.7142], ["O", 0.7968, 0.1537, 0.6362], ["Al", 0.3662, 0.5306, 0.6504], ["Al", 0.6645, 0.5231, 0.6485], ["Al", 0.2561, 0.2323, 0.6599], ["O", 0.6936, 0.2908, 0.962], ["O", 0.2044, 0.9973, 0.716], ["O", 0.633, 0.0582, 0.8665], ["Al", 0.8136, 0.645, 0.7092], ["O", 0.6653, 0.0243, 0.6816], ["Al", 0.7675, 0.2238, 0.8778], ["O", 0.4854, 1.0, 0.9597], ["Al", 0.5684, 0.7642, 0.846], ["Al", 0.835, 0.6565, 0.8267], ["Al", 0.7098, 0.4901, 0.8843], ["Al", 0.3546, 0.0174, 0.7354], ["Al", 0.0981, 0.8129, 0.717], ["O", 0.1644, 0.6258, 0.6884], ["O", 0.3989, 0.5632, 0.6851], ["O", 0.929, 0.2794, 0.8621], ["O", 0.7586, 0.5081, 0.9208], ["Al", 0.253, 0.1262, 0.7837], ["O", 0.2535, 0.2579, 0.8784], ["O", 0.6379, 0.3616, 0.6344], ["O", 0.6867, 0.8898, 0.6396], ["O", 0.2182, 0.0594, 0.8215], ["O", 0.9771, 0.4966, 0.7327], ["Al", 0.325, 0.0199, 0.8426], ["O", 0.9729, 0.7411, 0.6874], ["O", 0.3886, 0.3006, 0.6863], ["Al", 0.4974, 0.4703, 0.809], ["O", 0.4963, 0.4736, 0.7318], ["O", 0.6899, 0.8462, 0.9668], ["Al", 0.3388, 0.8452, 0.9379], ["O", 0.7284, 0.2184, 0.9148], ["O", 0.1224, 0.5951, 0.8621], ["O", 0.7019, 0.2297, 0.8206], ["O", 0.1696, 0.0785, 0.9182], ["O", 0.3078, 0.6412, 0.6357], ["O", 0.3473, 0.1758, 0.6374], ["O", 0.0529, 0.0052, 0.7834], ["O", 0.9662, 0.5283, 0.9601], ["Al", 0.087, 0.1091, 0.8863], ["O", 0.135, 0.78, 0.638], ["P", 0.59, 0.7961, 0.9418], ["Al", 0.1246, 0.5001, 0.7147], ["O", 0.3152, 0.0072, 0.7728], ["O", 0.6875, 0.5029, 0.8106], ["Al", 0.1515, 0.6328, 0.6522], ["O", 0.4367, 0.7456, 0.9509], ["O", 0.5361, 0.7757, 0.7229], ["O", 0.7179, 0.7319, 0.7098], ["O", 0.7429, 0.4672, 0.7273], ["O", 0.2286, 0.7008, 0.8024], ["O", 0.9845, 0.3793, 0.9248], ["Al", 0.7184, 0.8705, 0.7278], ["Al", 0.9917, 0.7994, 0.651], ["Al", 0.9533, 0.2095, 0.9324], ["O", 0.5043, 0.0491, 0.6361], ["O", 0.2644, 0.5913, 0.7408], ["O", 0.8367, 0.82, 0.8176], ["O", 0.922, 0.8149, 0.9114], ["O", 0.4403, 0.2054, 0.7303], ["O", 0.4171, 0.1754, 0.8622], ["Al", 0.3107, 0.6265, 0.7772], ["O", 0.0289, 0.9597, 0.6366], ["O", 0.372, 0.5083, 0.7839], ["Al", 0.6976, 0.8165, 0.7994], ["Al", 0.702, 0.6034, 0.9427], ["Al", 0.0074, 0.8282, 0.9428], ["O", 0.763, 0.2498, 0.7261], ["O", 0.7907, 0.3984, 0.873], ["O", 0.6636, 0.5178, 0.685]]}, "definitions": "The barrier for holes is the channel's valence edge less the insulator's, and that for electrons is the insulator's conduction edge less the channel's. By our own rule, the glass's valence edge passes over one filled level for every 20 anions, which in oxides usually puts it 0.2 to 0.7 eV under the highest, and with nitrogen can put it further. Its conduction edge passes over up to as many empty levels that are spread over fewer than ten atoms.", "run_times": ["r²SCAN and HSE06 on the channel's crystal (4 atoms): 11 s on 16 vCPUs (Intel Xeon).", "melt, quench and vibrations of the glass with PET-MAD, 6 runs (125 atoms): 2,635 to 2,903 s each on 4 vCPUs (AMD EPYC).", "r²SCAN relaxation of the glass in the DFT code, 6 runs (125 atoms): 137 to 441 s each on 16 vCPUs (AMD EPYC, Intel Xeon).", "levels of the glass in the DFT code, once with HSE06 and twice with dielectric-dependent PBE0, 6 runs (125 atoms): 183 to 365 s each on 16 vCPUs (AMD EPYC, Intel Xeon).", "melt and quench of the insulator on the channel with PET-MAD, 10 runs (307 atoms): 667 to 1,964 s each on 16 vCPUs (AMD EPYC, Intel Xeon).", "r²SCAN relaxation of the stack in the DFT code, 10 runs (397 atoms): 313 to 901 s each on 16 vCPUs (AMD EPYC, Intel Xeon)."]}